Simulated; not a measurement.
{"formula": "Hf3NiPt2GaAl2", "space_group": "Amm2", "property": "electric field gradients and quadrupole couplings", "method": {"name": "r²SCAN", "program": "our DFT code", "known_error": "These runs use's own PAW data, which differ from the ground state's."}, "notes": ["The gradients are for atoms at rest. Vzz is the tensor's principal value of largest size. A coupling is the size of eQVzz/h, for the isotope's tabulated quadrupole moment Q (Stone, IAEA, INDC(NDS)-0833, 2021). A site's number counts its element's sites in the structure's order.", "Spin–orbit coupling is left out, which can move the gradients at and beside Hf and Pt. In our tests it moved some heavy elements' by next to nothing, and Bi's in Bi₂Se₃ by over half.", "We haven't compared a gradient at Pt with measurement, so the known error doesn't cover it."], "caution": "Some of these results are doubtful; see the notes after them.", "structure": {"cell": {"a": 3.498, "b": 12.152, "c": 7.069}, "sites": [["Hf", "2a", 0, 0, 0], ["Hf", "4d", 0, 0.1965, 0.4033], ["Ni", "2a", 0, 0, 0.602], ["Pt", "4e", 0.5, 0.169, 0.0987], ["Ga", "2b", 0.5, 0, 0.3538], ["Al", "4e", 0.5, 0.1219, 0.7262]], "relaxed_in": "r²SCAN", "starting_structure": "a calculated one from the Open Quantum Materials Database"}, "values": {"sites": {"Hf1": {"Vzz_1e21_V_per_m2": 13.9, "asymmetry": 0.67, "isotope": "177Hf", "quadrupole_coupling_size_MHz": 1131, "highest_NQR_line_MHz": 231}, "Hf2": {"Vzz_1e21_V_per_m2": 12.1, "asymmetry": 0.65, "isotope": "177Hf", "quadrupole_coupling_size_MHz": 988, "highest_NQR_line_MHz": 202}, "Ni": {"Vzz_1e21_V_per_m2": 2.52, "asymmetry": 0.55, "isotope": "61Ni", "quadrupole_coupling_size_MHz": 9.86, "highest_NQR_line_MHz": 5.17}, "Pt": {"Vzz_1e21_V_per_m2": 31.2, "asymmetry": 0.28, "Vzz_axis": "along a"}, "Ga": {"Vzz_1e21_V_per_m2": -2.24, "asymmetry": 0.39, "isotope": "69Ga", "quadrupole_coupling_size_MHz": 9.24, "highest_NQR_line_MHz": 4.74}, "Al": {"Vzz_1e21_V_per_m2": -0.78, "asymmetry": 0.52, "isotope": "27Al", "quadrupole_coupling_size_MHz": 2.77, "highest_NQR_line_MHz": 0.793}}}, "ground_state": {"method": "r²SCAN", "program": "our DFT code", "energy_above_hull_meV_per_atom": 17, "magnetic_order": "none"}, "notes_on_the_results": {"notes": ["By Löwdin's projections in our DFT code, Pt's d orbitals hold 8.85 electrons, and dxy + dx²−y² − (dxz + dyz)/2 − dz² is −0.02, with z along the axis of Vzz. These counts move charge from anions to cations, so they compare only between sites with like neighbours, and to about 0.03 electron. A positive imbalance makes Vzz more positive, but uneven p orbitals, which aren't counted, often outweigh it.", "The gradient at Pt is what is left of large parts that cancel.", "The gradient at Ni is less sure than the known error says. In our repeats of gradients over 0.3 × 10²¹ V/m² that passed our other checks, our DFT code's and VASP's sizes differed by over a quarter at 17 of 48 sites of Ni, against 4% of the sites of most other elements.", "At Hf1, Hf2, Ni, Ga and Al, a coarser mesh of k-points may change the gradient by up to a quarter, or by 0.04 × 10²¹ V/m² where it is small."]}, "run_times": {"this_property": ["Our DFT code, r²SCAN single point with electric field gradients (9 atoms, 2,688 k-points): 63 s on 16 vCPUs (Intel Xeon).", "Our DFT code, r²SCAN single point with electric field gradients on a coarser k-mesh as a check (9 atoms, 1,248 k-points): 98 s on 4 vCPUs (Intel Xeon).", "Our DFT code, r²SCAN single point (9 atoms, 576 k-points): 76 s on 4 vCPUs (AMD EPYC).", "Together these used 28 vCPU-minutes."]}}